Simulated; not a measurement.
{"formula": "NaBaNpBr6", "space_group": "P-31c", "property": "Bader charges", "method": {"name": "r²SCAN+U (U = 1 eV on Np), with Bader's analysis of the density", "program": "our DFT code", "known_error": "In our tests on over 100 crystals, our DFT code's and VASP's mean charges of an element differed by 0.01 e in the median, and by about 0.3 e at most, in perchlorates, where our DFT code's match a calculation with all the electrons."}, "notes": ["A Bader charge is not an oxidation state: in a salt it's usually smaller, and in an alloy it also counts how the atoms share the space.", "Our own script averages the atoms' charges, and gives any maximum of the density on a bond between two like atoms of a non-metal or metalloid to those atoms.", "The values leave out spin–orbit coupling.", "The remaining notes are on the crystal's structure and ground state.", "The ground state's moments on neptunium are the spins alone, without the orbital moments that spin–orbit coupling brings. The real moments on neptunium, and their order, may be quite different, or they may vanish.", "r²SCAN+U can choose the wrong magnetic order, or give one to a crystal that really has none."], "caution": "The crystal's structure or ground state is in some doubt; see the notes after the results.", "structure": {"cell": {"a": 7.474, "c": 14.063}, "sites": [["Na", "2c", "1/3", "2/3", 0.25], ["Ba", "2b", 0, 0, 0], ["Np", "2d", "2/3", "1/3", 0.25], ["Br", "12i", 0.0053, 0.3604, 0.6302]], "relaxed_in": "r²SCAN+U (U = 1 eV on Np)", "starting_structure": "a calculated one from the Alexandria database"}, "values": {"mean_charges_e": {"Na": 0.88, "Ba": 1.61, "Np": 2.01, "Br": -0.75}, "mean_basin_volumes_Å3": {"Na": 9.7, "Ba": 29.6, "Np": 22.2, "Br": 44.9}}, "ground_state": {"method": "r²SCAN+U", "program": "our DFT code", "energy_above_hull_meV_per_atom": 44, "magnetic_order": "ferromagnetic", "kind_of_order_is_decided_in_this_method": false}, "notes_on_the_results": {"notes": ["The basins leave out 3% of the cell, where the density is under 0.001 electrons per bohr³.", "The remaining notes are on the crystal's structure and ground state.", "The magnetic order is undecided, since the lowest states are too close to rank with confidence. The spins lie 7.5 Å or more apart and hardly couple, so they would be paramagnetic at all but the lowest temperatures.", "The gap depends on the order: in r²SCAN+U and on the same k-points, another state, with opposed spins and no net moment, has a gap that is 0.06 eV wider."]}, "run_times": {"this_property": ["Our DFT code, r²SCAN+U single point with Bader charges (18 atoms, 75 k-points, spin-polarised): 42 s on 16 vCPUs (Intel Xeon)."]}}